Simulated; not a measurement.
{"formula": "CuAl2O4", "space_group": "Fd-3m", "property": "relaxed structure and ground state", "method": {"name": "PBE", "program": "dft", "in_general": "The crystal is relaxed with density functional theory in a plane-wave PAW code, using PBE, a GGA functional, with spin. DFT starts from a learned potential's guess (PET-MAD or PET-OMat) where that lies near the starting structure, and from the starting structure too where the guess goes far. A few collinear magnetic orders are tried wherever a moment survives, and the relaxation keeps the starting symmetry unless such an order lowers it. All this is at 0 K, for perfectly ordered crystals, without zero-point energy, spin–orbit coupling, a Hubbard U or long-range dispersion forces.", "caveats": ["The ground state's runs didn't search the filling of the open d or f shell, so a state of lower energy, perhaps with a gap, may have been missed.", "It is calculated as a normal spinel, with all the Cu on the tetrahedral sites. Real samples are partly inverted."]}, "values": {"volume_Å3_per_atom": 9.72, "density_g_per_cm3": 4.43, "formation_energy_eV_per_atom": -2.227, "band_gap_eV": 0.0, "magnetic_order": "ferromagnetic", "net_spin_moment_μB_per_formula_unit": 1.0, "largest_atomic_spin_moment_μB": 0.62}, "structure": {"origin_choice": 2, "cell": {"a": 8.164}, "sites": [["Cu", "8a", 0.125, 0.125, 0.125], ["Al", "16d", 0.5, 0.5, 0.5], ["O", "32e", 0.2646, 0.2646, 0.2646]], "relaxed_in": "PBE", "starting_structure": "a calculated one from the Materials Project", "before_relaxation": {"space_group": "Fd-3m", "origin_choice": 2, "cell": {"a": 8.062}, "sites": [["Cu", "8a", 0.125, 0.125, 0.125], ["Al", "16d", 0.5, 0.5, 0.5], ["O", "32e", 0.2645, 0.2645, 0.2645]]}}, "notes_on_the_results": {"notes": ["Relaxed CuAl₂O₄: space group Fd-3m, 14 atoms in the primitive cell, 9.72 Å³ per atom, 4.43 g/cm³", "Neighbours: Cu has 4 O at 1.97 Å [CuO₄ tetrahedron]. Al has 6 O at 1.93 Å [AlO₆ octahedron, angles 83 to 97°]. O has 3 Al at 1.93 Å and 1 Cu at 1.97 Å. The shortest Al–Al distance is 2.89 Å, Cu–Al 3.38 Å and Cu–Cu 3.54 Å.", "Formation energy: −2.227 eV per atom, from fcc Cu (space group Fm-3m), fcc Al (space group Fm-3m) and O₂ molecules.", "Magnetism: ferromagnetic, with a net moment of 1.00 μB per formula unit (μ₀M = 0.171 T). The moments within atomic spheres, whose radii are about 0.4 of each atom's shortest bond and so grow with it, are Cu 0.62, O 0.08 μB.", "This is the lowest state found from 15 collinear starts. On the structure relaxed from parallel spins, rougher runs with fewer k-points give the states these energies in meV per Cu, by the share of Cu–Cu pairs that are opposed: parallel, 0; all at 3.54 Å and all at 6.77 Å, +17.1; 1/4 at 3.54 Å and 7/12 at 6.77 Å, +29; 1/4 at 3.54 Å and 3/4 at 6.77 Å, +33. With the full k-points, and relaxed only where that promised a gain, the best other state lies 19.8 meV per Cu higher. The list leaves out further states, from +41 up.", "Band gap (PBE): none, so it is a metal. The density of states at the Fermi level, averaged over about 0.1 eV, is 0.74 per eV per atom. Its spin polarisation is 100%, in favour of the minority spin. It is a half-metal: the majority spin has a gap of 3.49 eV, with the Fermi level 0.23 eV above the gap's lower edge."]}, "run_times": {"this_calculation": ["PBE single point, 18 runs: from 3 s (14 atoms, 4×4×4 k-mesh, spin-polarised) to 35 s (14 atoms, 9×9×9 k-mesh, spin-polarised) on 4 vCPUs, summing to 2.8 min.", "PBE single point (56 atoms, 32 k-points, spin-polarised, light settings): 18 s on 16 vCPUs (AMD EPYC).", "PBE relaxation (14 atoms, 7×7×7 k-mesh, spin-polarised, 5 steps): 11 s on 16 vCPUs (Intel Xeon).", "PBE single point with band energies (14 atoms, 9×9×9 k-mesh, bands at 72 k-points, spin-polarised): 5 s on 16 vCPUs (AMD EPYC).", "PBE single point with band energies (14 atoms, 9×9×9 k-mesh, bands at 9 k-points, spin-polarised): 24 s on 4 vCPUs (Intel Xeon).", "Together these used 22 vCPU-minutes."]}}